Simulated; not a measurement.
{"conductor": "Al3Sc (L12)", "boundary": "Σ11 (113)[1-10] symmetric tilt boundary", "disorientation_deg": 50.5, "guest": "Mo in place of Al", "series": ["The resistance that guests add to the Σ11 (113)[1-10] symmetric tilt boundary of Al3Sc (L12)", "The resistance that Mo adds to conductors' grain boundaries"], "method": "Landauer transmission at zero bias between two semi-infinite perfect crystals, from plane-wave PAW DFT in our DFT code, in r²SCAN, PBEsol and LAK (the meta-GGA of Lebeda, Aschebrock and Kümmel), all on one structure. The junction's potential comes from a slab of 156 atoms, with about 15 Å or more of each crystal, k-points that span 38 Å or more, a Gaussian smearing of 0.1 eV and no search for lower electronic states. Each crystal's potential comes from a bulk run of its own. The plane waves fade out smoothly around 450 eV in r²SCAN, 300 eV in PBEsol and 570 eV in LAK. The conductance per area, G, is averaged over the electrons' energies at 300 K, with the atoms at rest, and is summed over 670 inequivalent k-points in r²SCAN, which the program refined. With G₁ and G₂ the perfect crystals' ballistic conductances, the specific resistance is 1/G − (1/G₁ + 1/G₂)/2, a formula that takes the arriving electrons' directions to be randomised. 1 fΩ m² is 10⁻¹⁵ Ω m². Those sizes and methods are of the cell with 1.81 guests per nm². The clean boundary has the same cutoffs, in its own repeat.", "structure_found_by": "The clean boundary is flat, ordered and at 0 K. 1,468 trials on interatomic potentials, ranked by the learned potential PET-MAD, proposed its forms, at the crystal's own composition. r²SCAN relaxed the best in a periodic bicrystal, whose boundaries are about 14 Å apart, and this is the lowest that ended soundly, or the simplest that ties with it. It was then set between two perfect crystals at r²SCAN's lattice, which were held at the offset of that bicrystal's grains, and r²SCAN relaxed the 19 Å between them again, in a slab with about 7 Å or more of each. At 0.9 guests per nm², a learned potential proposed the guest's sites, r²SCAN relaxed 6 of them, and the lowest sound one was taken. Each denser cell starts from that site in a smaller repeat, with no new search, so it needn't be the lowest form at its coverage, and whether it would form wasn't calculated. Every cell was relaxed as a bicrystal with guests at one of its two boundaries, whose grains could part and slide, and then between perfect crystals as the clean one was. The guests are an ordered array, and not a random one. The dilute guest had no moment over 0.1 μB, so no cell has spin.", "tests": "On 15 ordered grain boundaries in 11 conductors, 25 Å of each crystal in the slab changed the resistance by at most 0.5%. Relaxing a region about 10 Å thicker around each of those boundaries changed its resistance by at most 2%. As a second code, SIESTA with TBtrans repeated 200 of our smaller ordered boundaries in PBEsol, on the same structures and by the same formula. Of those, 95 had a guest, and 183 were drawn at random. It gave no result on 2 more. Our DFT code's whole resistance differed from SIESTA's by a median 1.3%, and by at most 20%. In seven null tests, in which the guest was the host's own atom in a shaken supercell, the resistance came within 1.5% of the clean boundary's, and our margin for a real change is twice that. Without the refined run, what the guests add in the main method moved by a median 0.2% of the clean boundary's resistance, and by at most 3%, in 51 cells of 19 cases. A null test at copper's coherent twin was then 3.6% off, so without that run the margin is 7% at a boundary that reflects under a tenth.", "lab_check": "We found no usable measurement of what a known amount of an impurity adds to a boundary's resistance. On elemental metals' clean boundaries this method missed its lab check, as in earlier studies, since real polycrystals resisted up to several times as much.", "the_dilute_site": {"about": "In r²SCAN, PBEsol and RPBE, on r²SCAN's structures, scaled to each method's lattice, at a fixed length and at 0 K. A negative energy favours the boundary over the guest's lowest such site in the bulk. In 20 tests, twice the area moved such an energy by about 0.04 eV on average (3 to 6% of the mean size), and by 0.2 eV at most. The lab check above isn't of these energies.", "sort": "in place of Al", "distance_from_the_boundary's_plane_A": 0.0, "segregation_energy_eV": {"r²SCAN": -0.15, "PBEsol": -0.08, "RPBE": -0.03}}, "by_coverage": [{"guests_per_nm2": 0.9, "guests'_spacing_along_their_rows_and_between_those_A": [10.0, 11.1], "doubts": ["Some of these results are doubtful; see the notes after them."], "results": {"r²SCAN": {"specific_resistance_fOhm_m2": 1.66, "conductance_per_fOhm_m2": 0.2935, "perfect_crystal's_ballistic_conductance_per_fOhm_m2": 0.572, "percent_of_channels_reflected": 48.7, "program's_estimate_of_the_k_sum's_error_in_the_conductance_percent": 0.6}, "PBEsol": {"specific_resistance_fOhm_m2": 1.66, "conductance_per_fOhm_m2": 0.2943, "perfect_crystal's_ballistic_conductance_per_fOhm_m2": 0.574, "percent_of_channels_reflected": 48.8, "program's_estimate_of_the_k_sum's_error_in_the_conductance_percent": 0.6}, "LAK": {"specific_resistance_fOhm_m2": 1.67, "conductance_per_fOhm_m2": 0.2925, "perfect_crystal's_ballistic_conductance_per_fOhm_m2": 0.57, "percent_of_channels_reflected": 48.7, "program's_estimate_of_the_k_sum's_error_in_the_conductance_percent": 0.6}}, "clean_boundary's_specific_resistance_fOhm_m2": {"r²SCAN": 1.74, "PBEsol": 1.71, "LAK": 1.78}, "added_resistance_fOhm_m2": {"r²SCAN": -0.08, "PBEsol": -0.06, "LAK": -0.11}, "added_as_percent_of_the_clean": {"r²SCAN": -5, "PBEsol": -3, "LAK": -6}, "agreement": "All 3 methods with a value have it lower the resistance, by 3% to 6%.", "in_r²SCAN": {"guest's_neighbours_within_1.25_times_its_shortest_bonds_A": {"Al": [2.81, 2.82, 2.82, 2.82, 2.87, 2.87, 2.88, 2.88], "Sc": [2.89, 2.89, 3.05, 3.05]}, "widening_over_the_clean_boundary_A": 0.01, "grains'_slide_from_the_start_A": 0.0, "largest_change_in_a_distance_under_3.5_A_from_the_start_A": 0.01, "guest's_Bader_charge_e": -1.21}, "notes_on_the_results": {"doubts": ["In r²SCAN and PBEsol and LAK this cell or the clean one lacks the second, refined self-consistent run, so their difference is less sure."]}}, {"guests_per_nm2": 1.81, "guests'_spacing_along_their_rows_and_between_those_A": [5.8, 9.6], "doubts": ["Some of these results are doubtful; see the notes after them."], "results": {"r²SCAN": {"specific_resistance_fOhm_m2": 1.64, "conductance_per_fOhm_m2": 0.295, "perfect_crystal's_ballistic_conductance_per_fOhm_m2": 0.573, "percent_of_channels_reflected": 48.5, "program's_estimate_of_the_k_sum's_error_in_the_conductance_percent": 0.6}, "PBEsol": {"specific_resistance_fOhm_m2": 1.6, "conductance_per_fOhm_m2": 0.2993, "perfect_crystal's_ballistic_conductance_per_fOhm_m2": 0.575, "percent_of_channels_reflected": 48.0, "program's_estimate_of_the_k_sum's_error_in_the_conductance_percent": 0.6}, "LAK": {"specific_resistance_fOhm_m2": 1.69, "conductance_per_fOhm_m2": 0.2906, "perfect_crystal's_ballistic_conductance_per_fOhm_m2": 0.571, "percent_of_channels_reflected": 49.1, "program's_estimate_of_the_k_sum's_error_in_the_conductance_percent": 0.6}}, "clean_boundary's_specific_resistance_fOhm_m2": {"r²SCAN": 1.74, "PBEsol": 1.71, "LAK": 1.78}, "added_resistance_fOhm_m2": {"r²SCAN": -0.1, "PBEsol": -0.11, "LAK": -0.09}, "added_as_percent_of_the_clean": {"r²SCAN": -5, "PBEsol": -7, "LAK": -5}, "agreement": "All 3 methods with a value have it lower the resistance, by 5% to 7%.", "in_r²SCAN": {"guest's_neighbours_within_1.25_times_its_shortest_bonds_A": {"Al": [2.83, 2.83, 2.83, 2.83, 2.88, 2.88, 2.89, 2.89], "Sc": [2.89, 2.89, 3.04, 3.04]}, "widening_over_the_clean_boundary_A": 0.01, "grains'_slide_from_the_start_A": 0.01, "largest_change_in_a_distance_under_3.5_A_from_the_start_A": 0.08, "guest's_Bader_charge_e": -1.2}, "notes_on_the_results": {"doubts": ["In r²SCAN and PBEsol and LAK this cell or the clean one lacks the second, refined self-consistent run, so their difference is less sure."]}}], "the_boundary": {"about": "In r²SCAN, for the clean boundary in the periodic bicrystal. A bond joins unlike atoms within 3.61 Å. An atom is disturbed if its neighbours lie, as a root mean square, over a tenth of the shortest bond from their places in either grain.", "lattice_constants_A": [4.087, 4.087, 4.087], "energy_J_m2": 0.538, "excess_volume_A3_per_A2": 0.29, "repeat's_area_A2": 55.4, "the_boundary's_plane_is": "a mirror", "disturbed_atoms_per_nm2": 21.7, "net_bonds_missing_per_nm2": 7.2, "shortest_distances_A": {"bicrystal": {"Al–Al": 2.71, "Al–Sc": 2.82, "Sc–Sc": 2.94}, "bulk": {"Al–Al": 2.89, "Al–Sc": 2.89, "Sc–Sc": 4.09}}}, "structure_at_1.81_guests_per_nm2": {"guest's_place_among_the_atoms_between_counted_from_0": 31, "repeat_in_the_plane_A": [[5.7793, 0.0, 0.0], [2.8897, 9.584, 0.0]], "lower_crystal": {"fills_the_heights_below_A": 4.458, "vectors_A": [[5.7793, 0.0, 0.0], [2.8897, 9.584, 0.0], [2.8897, 2.6138, 1.2322]], "atoms_A": [["Sc", 4.336, 5.671, 5.075], ["Al", 2.891, 6.107, 7.539], ["Al", 5.78, 6.107, 7.539], ["Al", 4.336, 8.285, 6.307]]}, "atoms_between_A": [["Al", 2.889, 0.875, 5.08], ["Al", 5.782, 0.875, 5.08], ["Al", 7.225, 5.666, 5.086], ["Sc", 4.336, 5.663, 5.076], ["Al", 5.782, 3.486, 6.317], ["Al", 2.89, 3.486, 6.317], ["Al", 4.336, 8.277, 6.314], ["Sc", 7.225, 8.277, 6.312], ["Al", 5.777, 6.095, 7.547], ["Al", 2.894, 6.095, 7.547], ["Al", 4.336, 1.305, 7.55], ["Sc", 1.446, 1.31, 7.554], ["Al", 2.887, 8.705, 8.782], ["Al", 5.784, 8.705, 8.782], ["Sc", 4.336, 3.922, 8.794], ["Al", 1.446, 3.918, 8.817], ["Sc", 7.225, 6.526, 9.995], ["Al", 5.781, 1.742, 10.014], ["Al", 2.891, 1.741, 10.015], ["Al", 4.335, 6.526, 10.027], ["Sc", 4.335, 9.152, 11.218], ["Al", 7.225, 9.064, 11.334], ["Al", 5.741, 4.402, 11.364], ["Al", 2.931, 4.401, 11.365], ["Sc", 4.339, 2.154, 12.416], ["Al", 1.449, 2.136, 12.463], ["Al", 2.955, 6.907, 12.51], ["Al", 5.714, 6.908, 12.51], ["Al", 5.739, 9.518, 13.846], ["Al", 2.928, 9.519, 13.847], ["Sc", 1.444, 4.743, 13.846], ["Mo", 4.333, 4.833, 13.846], ["Al", 2.953, 6.908, 15.183], ["Al", 5.712, 6.907, 15.183], ["Al", 1.439, 2.136, 15.229], ["Sc", 4.328, 2.154, 15.277], ["Al", 2.926, 4.402, 16.329], ["Al", 5.736, 4.401, 16.328], ["Al", 7.221, 9.064, 16.359], ["Sc", 4.332, 9.152, 16.474], ["Al", 4.332, 6.526, 17.666], ["Al", 5.776, 1.742, 17.678], ["Al", 2.886, 1.742, 17.679], ["Sc", 7.221, 6.526, 17.698], ["Al", 1.441, 3.918, 18.875], ["Sc", 4.331, 3.923, 18.899], ["Al", 2.883, 8.706, 18.911], ["Al", 5.78, 8.706, 18.911], ["Sc", 1.442, 1.311, 20.139], ["Al", 4.331, 1.306, 20.143], ["Al", 5.773, 6.096, 20.145], ["Al", 2.89, 6.096, 20.145], ["Al", 5.777, 3.487, 21.376], ["Al", 2.885, 3.487, 21.376], ["Al", 4.331, 8.278, 21.378], ["Sc", 7.221, 8.278, 21.381], ["Al", 2.885, 0.876, 22.613], ["Al", 5.778, 0.876, 22.613], ["Al", 7.221, 5.667, 22.606], ["Sc", 4.331, 5.664, 22.617]], "upper_crystal": {"fills_the_heights_above_A": 23.234, "vectors_A": [[-5.7793, 0.0, 0.0], [-2.8897, -9.584, 0.0], [-2.8897, -2.6138, 1.2322]], "atoms_A": [["Sc", 4.331, 10.9, 20.154], ["Al", 5.776, 10.464, 22.618], ["Al", 2.887, 10.464, 22.618], ["Al", 4.331, 8.286, 21.386]]}}, "run_times": ["r²SCAN relaxation between two leads, in our DFT code (108 atoms): 16 s on one H200.", "r²SCAN relaxation of a bicrystal and its third vector, in our DFT code, 4 runs (88 to 176 atoms): 26 to 128 s each on 32 vCPUs (AMD EPYC, AMD EPYC 9755).", "r²SCAN relaxation between two leads, in our DFT code, 2 runs (108 to 216 atoms): 54 to 144 s each on 32 vCPUs (AMD EPYC).", "r²SCAN transmission in our DFT code, 2 runs (156 to 312 atoms): 136 to 376 s each on one H100.", "PBEsol transmission in our DFT code (312 atoms): 236 s on one H100.", "LAK transmission in our DFT code (312 atoms): 524 s on one H100.", "r²SCAN transmission in our DFT code (156 atoms): 808 s on 32 vCPUs (AMD EPYC).", "PBEsol transmission in our DFT code, 2 runs (156 atoms): 934 to 1,244 s each on 32 vCPUs (AMD EPYC, Intel Xeon).", "LAK transmission in our DFT code, 2 runs (156 atoms): 2,196 to 4,429 s each on 32 vCPUs (AMD EPYC 9755, Intel Xeon)."]}